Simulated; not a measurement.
{"formula": "Li4Dy3YS8", "space_group": "R-3m", "property": "refractive index and optical absorption", "method": {"name": "r²SCAN by independent particles, moved to HSE06's gap, without excitons, local fields, phonons or spin–orbit coupling", "program": "our DFT code", "known_error": "We have no test with 4f electrons held in the core, and in our tests on 54 other crystals with direct gaps over 1.2 eV, it missed the refractive index measured below the gap by 3% on average."}, "notes": ["The 4f electrons of Dy are held in the core, so every transition from or to them is missing, and the real crystal can absorb light below these onsets.", "The onsets share the error of HSE06's gap. In our tests on six semiconductors with 4f electrons in the core, HSE06's gap was narrower than the measured one, mostly an edge of absorption, by 0.35 eV on average and by up to 0.6.", "The remaining notes are on the crystal's structure and ground state.", "Dy is calculated as trivalent, with its 4f electrons held in the core, so their moment and levels are left out. Its PAW file is pslibrary's, regenerated with an added f projector that was set by agreement with VASP.", "The gap in r²SCAN is usually too narrow, but the 4f levels that are left out, above all Pr's and Tb's, can really lie inside a wide gap, and make the real one narrower still."], "values": {"refractive_index_at_long_wavelengths": 2.33, "electronic_permittivity": 5.41, "refractive_index_at_589_nm": 2.44, "refractive_index_at_589_nm_by_polarisation": {"across c": 2.48, "along c": 2.37}, "birefringence_at_long_wavelengths": 0.094, "birefringence_at_589_nm": 0.115, "abbe_number": 15, "onset_of_direct_absorption_at_1_per_μm_eV": 3.84, "onset_above_band_gap_eV": 0.99, "onset_of_direct_absorption_at_10_per_μm_eV": 3.9, "direct_absorption_at_589_nm_per_μm": 0, "efficiency_of_an_ideal_solar_cell_0.5_μm_thick_by_direct_absorption_percent": 0.2}, "structure": {"cell": {"a": 7.809, "c": 18.514}, "sites": [["Li", "3a", 0, 0, 0], ["Li", "9e", 0.5, 0, 0], ["Dy", "9d", 0.5, 0, 0.5], ["Y", "3b", 0, 0, 0.5], ["S", "6c", 0, 0, 0.2498], ["S", "18h", 0.1665, 0.8335, 0.0835]], "relaxed_in": "r²SCAN", "starting_structure": "a calculated one from the Alexandria database"}, "ground_state": {"method": "r²SCAN", "program": "our DFT code", "energy_above_hull_meV_per_atom": 0, "magnetic_order_without_4f_moments": "none"}, "notes_on_the_results": {"notes": ["Every transition is moved up by 0.52 eV, which makes the least direct gap 2.86 eV, as in HSE06. That is also its band gap, to within 0.02 eV. The calculated cell is nearly 4 copies of a smaller one, whose bands it folds together, so the least direct gap here may be an indirect gap of that smaller cell.", "The transition across r²SCAN's least direct gap, at Γ in this cell's folded zone, is forbidden or nearly so: its Kane energy 2|p|²/m is under 0.01 eV. The first transition at that point whose mean Kane energy is 1 eV or more lies 1.02 eV higher.", "Direct absorption that is under 1 per μm, but can still matter in a thick piece, begins at the least direct gap of 2.86 eV.", "The polarisations' onsets lie close together: their spread, from where one reaches 1 per μm to where all do, is 0.02 eV.", "Up to 10 eV, the mean ε₂, smoothed by 0.1 eV, has peaks of 9.6 at 4.6 eV and 10 at 7.0 eV.", "Sunlight (AM1.5G) offers 2.7 mA/cm² above the band gap of 2.85 eV, of which a film 500 nm thick on a mirror, with no reflection at its front, absorbs 0.1. With only the radiative loss of a perfect absorber with that gap, a film's efficiency would be 0.2%."]}, "run_times": {"this_property": ["Our DFT code, HSE06 single point with band energies (16 atoms, 3×3×3 k-mesh, bands at 3 k-points): 50 s on 16 vCPUs (AMD EPYC).", "Our DFT code, r²SCAN single point with independent-particle optics (16 atoms, 4×4×4 k-mesh, 135 bands, k·p interpolation between the k-points): 83 s on 4 vCPUs (Intel Xeon).", "Our DFT code, r²SCAN single point with independent-particle optics (16 atoms, 4×4×4 k-mesh, 1 k-point for the optics, 46 empty bands): 19 s on 4 vCPUs (Intel Xeon).", "Together these used 20 vCPU-minutes."]}}